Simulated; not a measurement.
{"formula": "BaMg(CO3)2", "space_group": "R-3m", "property": "band gap under pressure", "method": {"name": "r²SCAN, from cells of slightly less and more volume with the shape and atoms relaxed, at 0 K", "program": "dft", "known_error": "In our tests of r²SCAN on nine mostly stiff crystals without moments, the gap's dE/d ln V was on average 1.0 eV from the measured one and its dE/dP 7 meV per GPa, though a soft crystal's error per GPa can be many times that."}, "notes": ["The remaining notes are on the crystal's structure and ground state.", "The gap in r²SCAN is typically 20 to 30% too narrow, by our tests."], "caution": "Some of these results are doubtful; see the notes after them.", "values": {"gap_slope_with_pressure_meV_per_GPa": 12.0, "gap_slope_with_log_volume_eV": -0.88, "least_direct_gap_slope_with_log_volume_eV": -1.46, "hydrostatic_bulk_modulus_GPa": 73.9}, "measured": ["Measured on BaMg(CO3)2 (R-3c): bulk modulus 66.2 GPa (single crystal, single-crystal X-ray diffraction in a diamond-anvil cell)."], "structure": {"cell": {"a": 5.034, "c": 16.578}, "sites": [["Ba", "3a", 0, 0, 0], ["Mg", "3b", 0, 0, 0.5], ["C", "6c", 0, 0, 0.2404], ["O", "18h", 0.1471, 0.8529, 0.2426]], "relaxed_in": "r²SCAN", "starting_structure": "a calculated one from the Materials Project"}, "ground_state": {"method": "r²SCAN", "program": "dft", "energy_above_hull_meV_per_atom": 2, "band_gap_eV": 4.74, "magnetic_order": "none"}, "notes_on_the_results": {"notes": ["With 2% less and more volume (steps of 0.02 in ln V), and the shape and atoms relaxed, the pressure changes by +1.54 and −1.41 GPa, which is a bulk modulus of 73.9 GPa. Each 1% of volume changes a by 0.17% and c by 0.66%.", "The r²SCAN gap changes by +15 meV when squeezed and by −20 meV when stretched, so dE/d ln V is −0.88 eV and dE/dP is 12.0 meV per GPa.", "The least direct gap changes by +27 meV when squeezed and by −31 meV when stretched, so its dE/d ln V is −1.46 eV and its dE/dP is 19.7 meV per GPa.", "A slope of under 1 eV in the volume is within the method's error, so even its sign is unsure."]}, "run_times": {"this_property": ["r²SCAN relaxation in a fixed cell, 5 runs (10 atoms, 320 k-points): from 5 s (2 steps) to 10 s (4 steps) on 16 vCPUs (AMD EPYC), summing to 34 s.", "r²SCAN single point with band energies, 3 runs (10 atoms, 108 k-points, bands at 40 k-points): 7 to 8 s each on 4 vCPUs (AMD EPYC), summing to 23 s.", "Together these used 11 vCPU-minutes."]}}